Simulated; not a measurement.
{"formula": "CaMg2Ni9", "space_group": "R-3m", "property": "magnetic moments under pressure", "method": {"name": "r²SCAN, from cells of slightly less and more volume with the shape and atoms relaxed, at 0 K", "program": "dft", "known_error": "In our tests of r²SCAN on three strongly magnetic metals, the net moment's fall with pressure was within 12% of the measured one in two of them, but three times too small in YFe₂, and in 29 crystals whose d ln m/d ln V was 1 or more, another meta-GGA found no magnetic order in half, and typically differed by a factor of two in the rest."}, "notes": ["The remaining notes are on the crystal's structure and ground state.", "r²SCAN can give a metal moments that are too large, or that the real one lacks, and can choose the wrong order."], "structure": {"cell": {"a": 4.821, "c": 23.338}, "sites": [["Ca", "3a", 0, 0, 0], ["Mg", "6c", 0, 0, 0.1434], ["Ni", "3b", 0, 0, 0.5], ["Ni", "6c", 0, 0, 0.3336], ["Ni", "18h", 0.1654, 0.8346, 0.2491]], "relaxed_in": "r²SCAN", "starting_structure": "a calculated one from the Materials Project"}, "values": {"log_moment_slope_with_log_volume": 1.57, "hydrostatic_bulk_modulus_GPa": 136}, "ground_state": {"method": "r²SCAN", "program": "dft", "energy_above_hull_meV_per_atom": 0, "magnetic_order": "ferromagnetic"}, "notes_on_the_results": {"notes": ["With 2% less and more volume (steps of 0.02 in ln V), and the shape and atoms relaxed, in the same magnetic order, the pressure changes by +2.85 and −2.60 GPa, which is a bulk modulus of 136 GPa. Each 1% of volume changes a by 0.35% and c by 0.29%.", "The integral of the spin density's size, which is 0.43 μB per atom, changes by −3.12% when squeezed and by +3.14% when stretched, so d ln m/d ln V is 1.57. The net moment changes by −0.109 and +0.109 μB per formula unit."]}, "run_times": {"this_property": ["r²SCAN relaxation in a fixed cell, 5 runs (12 atoms, 700 k-points, spin-polarised): from 23 s (1 step) to 40 s (4 steps) on 16 vCPUs (AMD EPYC), summing to 2.5 min."]}}